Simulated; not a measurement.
{"formula": "Ca2Si5N8", "space_group": "Cc", "property": "pair of antisites", "of": {"defect": "Ca and Si on each other's sites", "ends_as": "another defect, in which an exchanged atom lies far from the site that it was given", "charge": 0}, "method": {"name": "r²SCAN supercell, relaxed in a fixed cell", "program": "dft", "known_error": "It wasn't checked against measurement; in our tests larger cells changed it by up to 0.52 eV, and may change it by more where the two atoms aren't neighbours or leave their sites."}, "notes": ["Two nearby atoms of unlike elements, from among Ca and Si, were exchanged in a supercell of 90 atoms that repeats every 10.0 Å, and all atoms were relaxed in the fixed cell.", "Only the neutral defect was calculated, though in a crystal with a gap a charged one may cost less.", "An element's sites are numbered in the order in which the structure lists them.", "The remaining notes are on the crystal's structure and ground state.", "The gap in r²SCAN is typically 20 to 30% too narrow, by our tests."], "values": {"energy_to_exchange_two_nearby_atoms_eV": 2.86}, "structure": {"cell": {"a": 14.338, "b": 5.599, "c": 9.679, "beta": 111.99}, "sites": [["Ca", "4a", 0, 0.2361, 0], ["Ca", "4a", 0.1093, 0.2464, 0.6957], ["Si", "4a", 0.0571, 0.1941, 0.3511], ["Si", "4a", 0.2538, 0.0034, 0.061], ["Si", "4a", 0.2552, 0.2904, 0.3159], ["Si", "4a", 0.3549, 0.4977, 0.124], ["Si", "4a", 0.3618, 0.208, 0.866], ["N", "4a", 0.1283, 0.0098, 0.4944], ["N", "4a", 0.1306, 0.3437, 0.271], ["N", "4a", 0.2949, 0.258, 0.1677], ["N", "4a", 0.295, 0.017, 0.4138], ["N", "4a", 0.3027, 0.2476, 0.6737], ["N", "4a", 0.3331, 0.4859, 0.9329], ["N", "4a", 0.4803, 0.4968, 0.7155], ["N", "4a", 0.4861, 0.1395, 0.9275]], "relaxed_in": "r²SCAN", "starting_structure": "a calculated one from the Materials Project"}, "ground_state": {"method": "r²SCAN", "program": "dft", "energy_above_hull_meV_per_atom": 0, "magnetic_order": "none"}, "notes_on_the_results": {"notes": ["The cheapest pair is Ca1–Si5 (3.27 Å), whose exchange takes 2.86 eV.", "The exchanged Si ends 0.9 Å from the site that it was given, so the energy is that of what the swap turns into, and not of a plain pair of antisites. The distances that shorten by 0.4 Å or more, to under 3.6 Å, are 2 N–Si from 2.33 to 1.74 Å, 1 Ca–N from 2.86 to 2.44 Å, 2 N–Si from 2.61 to 1.83 Å, 2 Ca–N from 3.11 to 2.48 Å, 1 Ca–N from 3.08 to 2.62 Å, 1 Si–Si from 3.19 to 2.64 Å and 9 more, which may include new bonds. In all, 1 Si and 5 N move by 0.6 to 1.0 Å.", "The crystal's gap in r²SCAN is 3.80 eV, and the swap leaves no level deep in it, and no free electrons or holes. Its filled levels lie up to about 0.1 eV above the valence band.", "A learned potential (PET-OMat) gave DFT its first guesses, and found no other low minimum by pushing the atoms around this pair, leaving aside any in which it goes back. Also relaxed: Ca2–Si3 (3.26 Å), 0.02 eV higher. Further pairs were relaxed only with that potential, which puts Ca2–Si1 (3.15 Å), Ca2–Si4 (3.71 Å), Ca2–Si3 (3.60 Å) and 13 more higher, though it can misrank them."]}, "run_times": {"this_property": ["The learned potential PET-OMat, relaxations of a supercell with an antisite pair (90 atoms, 18 defect positions): 2.2 min on 16 vCPUs (AMD EPYC).", "r²SCAN relaxation in a fixed cell, 3 runs (90 atoms, 8 k-points): from 28 s (5 steps) to 34 s (7 steps) on 16 vCPUs (AMD EPYC), summing to 91 s.", "r²SCAN single point, 7 runs: from 13 s (30 atoms, 54 k-points) to 38 s (90 atoms, 18 k-points) on 16 vCPUs (AMD EPYC), summing to 3.8 min.", "r²SCAN single point (30 atoms, 24 k-points): 18 s on 4 vCPUs (AMD EPYC).", "Together these used 2.0 vCPU-hours.", "Its runs, timed or not, include those on the perfect crystal."]}}